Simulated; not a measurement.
{"formula": "Ti3Fe2Ga3", "space_group": "P-62m", "property": "magnetic ordering temperature, exchange couplings and magnons", "method": {"name": "r²SCAN linear response, with a classical Monte Carlo", "program": "The DFT code and UppASD 6.0.2"}, "notes": ["The spins are turned slightly, with all the electrons free to relax, and the energy is mapped on E = −Σ J e·e over pairs of unit vectors, so a positive J favours parallel spins.", "The Curie–Weiss temperature is much rougher than an ordering temperature, and can have the wrong sign where couplings compete.", "A coupling's neighbours are the number of such pairs that an atom of its first site has, on average.", "The remaining notes are on the crystal's structure and ground state.", "r²SCAN puts the magnetic metals Cr, Fe and Co too low in energy beside many of their compounds, so one that has been made can seem unstable, most of all where that element is among its competing phases.", "r²SCAN can give a metal moments that are too large, or that the real one lacks, and can choose the wrong order."], "caution": "Some of these results are doubtful; see the notes after them.", "structure": {"cell": {"a": 6.645, "c": 3.067}, "sites": [["Ti", "3f", 0.4202, 0, 0], ["Fe", "2d", "1/3", "2/3", 0.5], ["Ga", "3g", 0.7652, 0, 0.5]], "relaxed_in": "r²SCAN", "starting_structure": "a calculated one, made by putting other elements into a structure from the Materials Project or the Crystallography Open Database and relaxing it with the learned potential PET-OMat"}, "values": {"curie_temperature_K": 505, "mean_field_temperature_K": 733, "curie_weiss_temperature_K": 733, "model_keeps_the_order": true, "magnon_bandwidth_meV": 330, "mean_spins_by_hirshfeld_partitioning_μB": {"Fe": 1.72}, "chief_couplings": [{"pair": "Fe–Fe", "distance_Å": 3.07, "neighbours": 2, "J_meV": 23.3}, {"pair": "Fe–Fe", "distance_Å": 3.84, "neighbours": 3, "J_meV": 13.6}, {"pair": "Fe–Fe", "distance_Å": 4.91, "neighbours": 6, "J_meV": 15.3}, {"pair": "Fe–Fe", "distance_Å": 6.13, "neighbours": 2, "J_meV": 22.0}, {"pair": "Fe–Fe", "distance_Å": 7.24, "neighbours": 6, "J_meV": -1.5}, {"pair": "Fe–Fe", "distance_Å": 7.32, "neighbours": 12, "J_meV": -1.3}]}, "ground_state": {"method": "r²SCAN", "program": "dft", "energy_above_hull_meV_per_atom": 88, "magnetic_order": "ferrimagnetic"}, "notes_on_the_results": {"notes": ["In this calculation it is a metal. The moment on Ti (0.58 μB) counts as induced, and not as a spin. Induced moments are by Hirshfeld's partitioning. The spins of Fe are given the atoms' own moments, by Hirshfeld's partitioning, since the DFT code's figure for the moment that turns with each is much smaller, or of the other sign. The magnons depend on that choice, and are rough.", "All of one atom's couplings add up to: Fe +190 meV. The model fades them out between 12 and 24 Å, and each sum is of the faded ones, though the chief couplings are given whole.", "In the model this order is stable against every small turn, so no spiral, canting or other order lies lower.", "The magnons are from linear spin-wave theory without anisotropy, and the stiffness D of ħω = Dq² is 614 meV Å², the geometric mean of three principal values that run from 310 to 2400. That is an exchange stiffness A of 3.7 pJ/m. The stiffness is for the crystal's own net moment, which is 0.51 times the sum of the model's spins. But the long waves depend too much on distant couplings for that to be given as a value. The higher magnons would be broadened by the electrons' spin flips.", "The response is on a k-mesh of 1,024 points, with a smearing of 0.1 eV.", "A metal's distant couplings converge slowly. In our test on 142 metals of up to 16 atoms, by the force theorem, a k-mesh 1.5 times as fine, with the couplings faded out by 36 Å, changed the mean-field temperature by a median 1%. It changed those stiffnesses and magnon speeds that we would give as values by a median 3%, and one in ten by over 14%, and it reversed the order's stability against small turns in 9 of the metals."]}, "run_times": {"this_property": ["r²SCAN single point (8 atoms, 144 k-points, spin-polarised, light settings): 10 s on 4 vCPUs (AMD EPYC).", "r²SCAN single point with exchange couplings (8 atoms, 1,024 k-points, spin-polarised): 14 min on 8 vCPUs (Intel Xeon).", "UppASD, classical Heisenberg Monte Carlo temperature scan with the model's ground state and spin waves (2 spins and 992 couplings per cell, supercells of some thousands of spins): 8.2 min on 2 vCPUs (Intel Xeon).", "Together these used 2.2 vCPU-hours."]}}